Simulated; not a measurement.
{"formula": "Li4FeSbO6", "space_group": "C2", "property": "lattice thermal conductivity", "of": {"temperature_K": 600}, "method": {"name": "the phonons' Boltzmann equation with three-phonon, four-phonon and isotope scattering but none by spins, and wave-like tunnelling between branches, on forces from r²SCAN+U", "program": "The DFT code, phono3py 4.13 and FourPhonon 1.3, with our own scripts for the force constants", "known_error": "In our tests near 300 K, some in PBEsol, crystals that were too anharmonic for this method or had imaginary modes came out at 0.3 to 4 times the measured value."}, "notes": ["The crystal is taken as perfectly ordered, and any mixing of its elements on one kind of site, as in a solid solution, would usually lower the conductivity, and greatly if their masses differ widely.", "An element's sites are numbered in the order in which the structure lists them.", "Wavevectors q are in the reciprocal axes of the conventional cell.", "The values leave out spin–orbit coupling.", "The remaining notes are on the crystal's structure and ground state.", "In our tests on oxides, the gap in r²SCAN with a U missed measured ones by 0.5 eV on average, and was about as often too wide as too narrow.", "r²SCAN+U can choose the wrong magnetic order, or give one to a crystal that really has none."], "caution": "Some of these results are doubtful; see the notes after them.", "values": {"conductivity_W_per_m_K": null}, "structure": {"cell": {"a": 5.173, "b": 8.922, "c": 5.151, "beta": 109.9}, "sites": [["Li", "2a", 0, 0, 0], ["Li", "2a", 0, 0.3187, 0], ["Li", "2a", 0, 0.6673, 0], ["Li", "2b", 0, 0.1607, 0.5], ["Fe", "2b", 0, 0.829, 0.5], ["Sb", "2b", 0, 0.4942, 0.5], ["O", "4c", 0.2242, 0.6578, 0.7348], ["O", "4c", 0.2407, 0.4865, 0.2714], ["O", "4c", 0.2503, 0.8392, 0.2677]], "relaxed_in": "r²SCAN+U (U = 2.5 eV on Fe)", "starting_structure": "a calculated one from the Open Quantum Materials Database"}, "ground_state": {"method": "r²SCAN+U", "program": "dft", "energy_above_hull_meV_per_atom": 0, "magnetic_order": "antiferromagnetic"}, "notes_on_the_results": {"notes": ["The conductivity isn't settled, since at 600 K the calculated widths of its phonons are on average 20.6% of their frequencies, counting none as over 100%, and we trust this perturbation theory only up to 8%. Without four-phonon scattering, whose calculated rates are unsure once they are so high, the mean width would be 7.0%. The fitted force constants give no imaginary phonon.", "The solution itself came to 1.63 W/(m K), as a mean over directions. That and the figures below may be far off, and count as no values. In our tests, crystals that were too anharmonic mostly came out at 0.4 to 0.9 times their measured conductivities, but CuI at 4 times. The force constants were fitted to the forces in 70 randomly displaced supercells, with Born charges found by perturbation theory with PBEsol+U, on the crystal as relaxed in that, with a U of 3.5 eV on Fe.", "By direction, the solution came to 1.80 W/(m K) along a, 1.67 along b and 1.45 along c.", "The forces are those of the antiferromagnetic state that was calculated, at 0 K. Its spins then have less symmetry than the crystal, so the fit averages the force constants over their domains, and misses the harmonic forces by 0.5%. Heat that the spins carry is left out, and so is their scattering of phonons. That scattering would lower the lattice's part, above all where the spins are disordered. In our test at 300 K, MnF₂, MnO and MnTe, and NiO and Fe₂O₃ with a U, came out at 0.7 to 1.4 times their measured conductivities, but Cr₂O₃ at 3.4 times.", "The heat capacity is 4.13 MJ/(m³ K). In displacements as large as classical thermal motion's, the cubic forces are 23% of the harmonic ones. The strongest bonds set that figure, which says little of a loosely held atom. Over all the modes, most of which carry little heat, the phonons' widths are on average 20.6% of their frequencies, and would be 7.0% without four-phonon scattering. Four-phonon collisions make 38% of the scattering of those that carry the heat.", "Half of the heat is carried by phonons below 68 cm⁻¹, and nine tenths below 376, in a spectrum that reaches 693. Half is carried by free paths of over 6.8 nm, in modes that hold 0.27% of the heat capacity. Half is carried by phonons that are faster than 4.2 km/s, and half by those that live longer than 1.6 ps. These medians follow whichever modes still carry the heat, so more scattering can raise them.", "By frequency, in steps of 100 cm⁻¹ from zero, the shares of the heat are 72, 13, 4, 2, 2 and 3%, with 4% above 600. By branch, counted from the lowest at each wavevector, the first 6 carry 11, 49, 22, 2, 0 and 0%, and the other 30 together 15%.", "These are the 8 modes with the largest shares of the heat on this mesh of 810 wavevectors, each with its number of equivalent wavevectors, its frequency, speed and lifetime, and their joint share: branch 2 at q = (1/9, 1/5, 0), ×4, 50 cm⁻¹, 4.5 km/s, 7.4 ps, 5.5%; branch 2 at q = (0, 1/5, 0), ×2, 35 cm⁻¹, 4.6 km/s, 12 ps, 5.4%; branch 2 at q = (0, 1/5, 1/9), ×4, 49 cm⁻¹, 4.6 km/s, 6.0 ps, 4.6%; branch 3 at q = (1/9, 0, 0), ×2, 57 cm⁻¹, 7.3 km/s, 3.8 ps, 4.1%; branch 2 at q = (1/9, 0, −1/9), ×2, 41 cm⁻¹, 4.3 km/s, 10 ps, 4.0%; branch 3 at q = (0, 1/5, 0), ×2, 56 cm⁻¹, 7.3 km/s, 3.2 ps, 3.7%; branch 3 at q = (0, 0, 1/9), ×2, 50 cm⁻¹, 6.3 km/s, 4.2 ps, 3.4%; branch 2 at q = (1/9, 0, 0), ×2, 29 cm⁻¹, 4.2 km/s, 5.3 ps, 1.9%. The modes nearest Γ also stand for the longer waves that the mesh misses, so their shares, and those of the lowest frequencies, depend on the mesh. The four-phonon rates are sampled at random, so the lifetime and share of a mode that is scattered mostly that way can be far off.", "It would be 47% higher without four-phonon scattering, the same with one isotope of each element, and the same by relaxation times, which treat every collision as resisting the flow. Tunnelling between modes gives 51% of it, or 0.83 W/(m K), which is left out of the shares of the heat above. Our own correction for the longest sound waves, which phono3py's mesh samples poorly, gives 9% of the conductivity. In grains of 100 nm, whose walls scatter every phonon, it is 1.52 W/(m K), or 93% as much. That includes 0.83 W/(m K) of tunnelling, which was calculated again with the walls' scattering added to the modes' widths. Of the heat in those grains, tunnelling aside, half is carried below 74 cm⁻¹ and nine tenths below 438, and the lowest three branches carry 80%. With tunnelling, the conductivity within such a grain is 1.68 W/(m K) along a, 1.55 along b and 1.37 along c. Tunnelling isn't calculated again for the mean values without four-phonon scattering and with one isotope of each element, but is held at 0.83 W/(m K).", "By the fitted force constants, the lowest optical mode at Γ is 131 cm⁻¹, with 48% of its kinetic energy on Li (42% on Li1), 29% on Fe and 20% on Sb; and the lowest mode of the waves that double the cell, at q = (0, 0, 1/2), is 67 cm⁻¹, moving the atoms mostly along b, with 45% of its kinetic energy on Sb, 28% on O (10% on O2) and 24% on Fe. A mode can be low because its atoms are heavy, so these shares needn't show which atom is held most loosely.", "At 600 K its phonons are strongly damped. Heat then also shifts their frequencies, which is left out, and can change the value by a third or more.", "A separate calculation of its harmonic spectrum, by frozen waves, found no imaginary mode at its own wavevectors."]}, "run_times": {"this_property": ["Drawing of randomly displaced supercells: 3 s on 4 vCPUs (AMD EPYC).", "r²SCAN+U single point, 74 runs (spin-polarised): from 10 s (72 atoms, 4 k-points) to 2.0 min (120 atoms, 6 k-points) on 16 vCPUs (Intel Xeon), summing to 40 min.", "PBEsol+U single point, 2 runs (24 atoms, spin-polarised): 23 s (48 k-points) and 99 s (196 k-points) on 4 vCPUs (Intel Xeon).", "PBEsol+U relaxation (24 atoms, 48 k-points, spin-polarised, 6 steps): 33 s on 4 vCPUs (Intel Xeon 6975P-C).", "PBEsol+U single point with band energies, 2 runs (24 atoms, 196 k-points, spin-polarised): 2.1 min (bands at 25 k-points) and 5.6 min (bands at 134 k-points) on 4 vCPUs (Intel Xeon).", "PBEsol+U DFPT permittivity and Born charges with their ground state (24 atoms, 80 k-points, further k-points of its own for the field's response, spin-polarised): 96 s on 16 vCPUs (Intel Xeon).", "phono3py and FourPhonon, phonon Boltzmann transport with three-phonon scattering and randomly sampled four-phonon processes, after a fit of force constants to given forces (12 atoms, 810 three-phonon q-points): 8.5 min on 16 vCPUs (AMD EPYC).", "Together these used 14 vCPU-hours."]}}